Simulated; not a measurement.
{"formula": "Cs2CoSiO4", "space_group": "Cmc2_1", "property": "piezoelectric response", "method": {"name": "r²SCAN+U (U = 2.3 eV on Co), from the Berry phases and stresses of strained cells, the Born charges and the vibrations at Γ, at 0 K, with those charges from Berry phases, and with the electronic permittivity in HSE06, in its magnetic order and averaged over that order's domains", "program": "dft", "known_error": "In our tests of r²SCAN on three crystals like wurtzite, d₃₃ was 2 to 20% from the measured one, and a soft crystal's coefficients, or those whose electrons' and atoms' parts largely cancel, can be much further off; none of those tests was on a magnet."}, "notes": ["Perturbation theory here doesn't take r²SCAN with spin, so the electronic permittivity, on which k² and g rest in part, is HSE06's. In our tests HSE06's electronic permittivity was 5% below the measured one in MnO, and 7 to 25% below PBEsol+U's in four oxides.", "The coefficients are the independent ones of one structural domain, in Voigt's notation, with x along a and y in the plane of a and b. e is for a held strain, and d for a free crystal. Both change sign in the inverted crystal.", "The remaining notes are on the crystal's structure and ground state.", "In our tests on oxides, the gap in r²SCAN with a U missed measured ones by 0.5 eV on average, and was about as often too wide as too narrow.", "r²SCAN+U can choose the wrong magnetic order, or give one to a crystal that really has none."], "caution": "Some of these results are doubtful; see the notes after them.", "structure": {"cell": {"a": 5.84, "b": 12.488, "c": 8.148}, "sites": [["Cs", "4a", 0, 0.0742, 0], ["Cs", "4a", 0, 0.4068, 0.8536], ["Co", "4a", 0, 0.2069, 0.5788], ["Si", "4a", 0, 0.3025, 0.2929], ["O", "4a", 0, 0.1731, 0.3347], ["O", "4a", 0, 0.3554, 0.479], ["O", "8b", 0.2277, 0.3408, 0.1925]], "relaxed_in": "r²SCAN+U (U = 2.3 eV on Co)", "starting_structure": "a measured one from the Crystallography Open Database"}, "values": {"largest_longitudinal_e_C_per_m2": 0.02, "largest_longitudinal_d_pC_per_N": 1.5, "largest_shear_d_pC_per_N": null, "size_of_hydrostatic_d_pC_per_N": 0.5, "largest_longitudinal_g_mV_m_per_N": null, "largest_thickness_coupling_k2_percent": 0.0, "largest_shear_thickness_coupling_k2_percent": 0.2, "largest_clamped_film_e31f_C_per_m2": 0.08, "largest_harvesting_figure_GPa": 0.08, "e_C_per_m2": {"e15": -0.04, "e24": 0.02, "e31": 0.07, "e32": 0.02, "e33": -0.01}, "d_pC_per_N": null, "elastic_constants_GPa": {"C11": 104, "C12": 27.0, "C13": 21.6, "C22": 45.2, "C23": 27.4, "C33": 68.7, "C44": 6.7, "C55": 12.2, "C66": 12.0}}, "ground_state": {"method": "r²SCAN+U", "program": "dft", "energy_above_hull_meV_per_atom": 0, "magnetic_order": "antiferromagnetic"}, "notes_on_the_results": {"notes": ["Strain coefficients, for a free crystal, as calculated but too unsure to count: d₁₅ = −3.0, d₂₄ = 3.7, d₃₁ = 0.7, d₃₂ = 0.4 and d₃₃ = −0.6 pC/N.", "The longitudinal e is largest in size along (x, y, z) = (0.00, 0.85, 0.53), at +0.02 C/m². Of that, −0.01 comes from the electrons with the atoms held, and +0.03 from the atoms' shifts.", "A plate's most nearly longitudinal thickness vibration has a coupling k² of under 0.1%, however the plate is cut. A shear thickness vibration's k² is up to 0.2%, with the normal along a. Its motion is along (x, y, z) = (0.00, 0.00, 1.00), with an e of 0.04 C/m² in size and a stiffness at zero field of 12.2 GPa. The static permittivity along that normal is 7.6.", "In a film that its substrate holds in the plane, the transverse coefficient e₃₁,f, which is the charge on its faces for a stretch in the plane, is up to 0.08 C/m² in size, with the film's normal along c. With that normal, e₃₁,f is +0.08 C/m² for a stretch along (x, y, z) = (1.00, 0.00, 0.00), against +0.03 for one across that. Of the +0.08, 0.00 comes from the electrons with the atoms held, and +0.08 from the atoms' shifts, to which the vibration at 266 cm⁻¹ (55% O and 36% Co, by kinetic energy) gives +0.21. The harvesting figure e₃₁,f²/ε is up to 0.08 GPa, with the normal along c, where the film's relative permittivity is 8.2.", "The strain coefficients d are too unsure to count one by one, since together they would change by more than a quarter with C₁₁, C₂₂, … C₆₆ each 1 GPa stiffer and the vibrations stiffer by their likely error. Most of that change comes from the vibrations, the lowest of which is at 49 cm⁻¹. So stiffened, a plate's largest voltage coefficient g would be 14.8 mV m/N and the largest shear coefficient would be 2.5 pC/N. The largest longitudinal d is less sensitive, and is 1.5 pC/N in size, with the field along (x, y, z) = (0.00, 0.84, 0.54). The hydrostatic coefficient, which is the polarisation that an equal pressure on all sides gives, is less sensitive, and is 0.5 pC/N in size. For a field along the polar axis, in whichever sense gives the larger result, the least of the three principal strain coefficients is −0.6 pC/N. That is no further from zero than its error of 0.8 pC/N, so its sign isn't settled.", "No total e here reaches 0.1 C/m², and two programs' values can differ by 0.02 C/m², so e and the figures that follow from it are rough.", "Those oversensitive figures came out as follows: a plate's largest g 20.7 mV m/N and the largest shear coefficient 3.7 pC/N.", "For comparison, the crystal was relaxed again and calculated wholly in PBEsol, with a U of 3.32 eV on Co. Its volume there is 2.4% smaller. Its gap on the k-mesh is then 2.97 eV. That gives a largest longitudinal e of 0.03 C/m² and d of 1.6 pC/N. That relaxation, and any run in PBEsol with phonons or Berry phases, count in this record's times, but not in its values."]}, "run_times": {"this_property": ["r²SCAN+U finite-difference Γ-point phonons with their ground state (32 atoms, 24 k-points, spin-polarised): 16 min on 16 vCPUs (AMD EPYC).", "r²SCAN+U single point with Berry-phase polarisation, 31 runs (32 atoms, 36 k-points, spin-polarised): 17 to 65 s each on 16 vCPUs, summing to 23 min.", "r²SCAN+U single point with Berry-phase polarisation, 11 runs (32 atoms, 36 k-points, spin-polarised): 4 to 5 s each on one H100 GPU, summing to 51 s.", "r²SCAN+U single point with Berry-phase polarisation, 16 runs (32 atoms, 36 k-points, spin-polarised): 51 s to 5.2 min each on 4 vCPUs, summing to 44 min.", "HSE06 single point (32 atoms, 6 k-points, spin-polarised): 7.5 min on 16 vCPUs (AMD EPYC).", "HSE06 DFPT permittivity and Born charges with their ground state (32 atoms, 6 k-points, further k-points of its own for the field's response, spin-polarised): 7.1 min on 32 vCPUs (AMD EPYC).", "PBEsol+U single point, 3 runs (32 atoms, spin-polarised): from 17 s (24 k-points) to 32 s (72 k-points) on 16 vCPUs (AMD EPYC), summing to 69 s.", "PBEsol+U search for the lowest filling of the orbitals (32 atoms, 6 k-points, spin-polarised, light settings): 82 s on 4 vCPUs (AMD EPYC).", "PBEsol+U relaxation (32 atoms, 24 k-points, spin-polarised, 6 steps): 38 s on 16 vCPUs (AMD EPYC).", "PBEsol+U single point with band energies, 2 runs (32 atoms, 72 k-points, spin-polarised): 42 s (bands at 27 k-points) and 88 s (bands at 69 k-points) on 16 vCPUs (AMD EPYC).", "PBEsol+U DFPT Γ-point phonons, permittivity and Born charges with their ground state (32 atoms, 24 k-points, further k-points of its own for the field's response, spin-polarised): 12 s on one H100 GPU.", "PBEsol+U single point with Berry-phase polarisation, 9 runs (32 atoms, 36 k-points, spin-polarised): 31 s to 3.7 min each on 4 vCPUs, summing to 13 min.", "Together these used 21 vCPU-hours and 63 s of an H100."]}}